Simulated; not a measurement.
{"series": "Ti in place of Si at the grain boundaries of TiSi2 (C54)", "what_changes": "the boundary", "about": "These values are gathered from the members' own records, and the series may have further members that aren't given here. A pair of members is compared in the methods that have both. The methods disagree on it if two put it in opposite orders, each by more than any stated margin, and it's otherwise too close to tell if one is within that margin. Signs are counted likewise. A percentage is null where the mean size is within the margin. Agreement between methods doesn't show that they're right.", "quantities": [{"quantity": "segregation energy, in eV: the guest's lowest form at the boundary less its lowest in the bulk, so negative where it's bound", "methods_and_checks": ["r²SCAN relaxations, from a learned potential's search, with the other methods as single points on those structures, scaled to their own lattices. They're at 0 K, with one guest in a small periodic cell. A guest is kept to its named sort of site, in the bulk too, though it may prefer another. In our tests on 6 cases in conducting compounds, twice the area moved the lowest segregation energy by 0.03 eV on average (3% of the mean size, and at most 0.05 eV), and the change in the work of separation by 0.02 eV on average (2% of the mean size, and at most 0.03 eV). Harder searches on other potentials found a form over 0.05 eV lower, in the bulk or at the boundary, in 1 of 20 random cases, and on the faces in 1 of 20. The wider cells were of NiAl, RuAl and TiN, the searches were in those, ZrN and TaN, and neither had a silicide or an antisite. Too few measurements could be compared to pass or fail our segregation energies in conducting compounds. Against the only one, a loosely measured free energy in NiAl, r²SCAN bound the guest too strongly, by 438% of the measured size."], "members": [{"member": "(011) twin boundary", "r²SCAN": -0.08, "PBEsol": -0.12, "RPBE": -0.12}, {"member": "(101) twin boundary", "r²SCAN": -0.68, "PBEsol": -0.64, "RPBE": -0.6}, {"member": "(131) twin boundary", "r²SCAN": -0.99, "PBEsol": -0.97, "RPBE": -0.91}, {"member": "(113) twin boundary", "r²SCAN": -1.84, "PBEsol": -1.79, "RPBE": -1.69}], "agreement": {"margin": 0.05, "all methods": {"on_each_member's_sign": {"agree": 4, "disagree": 0}, "on_each_pair's_order": {"agree": 6, "disagree": 0}}, "PBEsol against r²SCAN": {"on_each_member's_sign": {"agree": 4, "disagree": 0}, "on_each_pair's_order": {"agree": 6, "disagree": 0}, "mean_difference": 0.0175, "mean_absolute_difference_as_percent_of_the_mean_size": 4.2, "mean_absolute_difference_in_changes_between_members_as_percent_of_their_mean_size": 5.2}, "RPBE against r²SCAN": {"on_each_member's_sign": {"agree": 4, "disagree": 0}, "on_each_pair's_order": {"agree": 6, "disagree": 0}, "mean_difference": 0.0675, "mean_absolute_difference_as_percent_of_the_mean_size": 9.7, "mean_absolute_difference_in_changes_between_members_as_percent_of_their_mean_size": 10.2}}}, {"quantity": "change in the ideal work of separation, in eV for each guest, when the boundary is parted into two free faces, with the guest in its lowest form on or just under either face", "methods_and_checks": ["r²SCAN relaxations, from a learned potential's search, with the other methods as single points on those structures, scaled to their own lattices. They're at 0 K, with one guest in a small periodic cell. A guest is kept to its named sort of site, in the bulk too, though it may prefer another. In our tests on 6 cases in conducting compounds, twice the area moved the lowest segregation energy by 0.03 eV on average (3% of the mean size, and at most 0.05 eV), and the change in the work of separation by 0.02 eV on average (2% of the mean size, and at most 0.03 eV). Harder searches on other potentials found a form over 0.05 eV lower, in the bulk or at the boundary, in 1 of 20 random cases, and on the faces in 1 of 20. The wider cells were of NiAl, RuAl and TiN, the searches were in those, ZrN and TaN, and neither had a silicide or an antisite. Too few measurements could be compared to pass or fail our changes to cohesion in conducting compounds. r²SCAN had the right sign for 0 of 2 guests that mechanical tests find to strengthen NiAl's boundaries, or for 2 of 2 with the guest left where the cut finds it. No other compound was checked."], "members": [{"member": "(011) twin boundary", "note": "Relaxed again without the guest, the host of the lowest form on the faces ends in another form, 0.21 eV below the clean parted cell in r²SCAN. The guest's energies there count from that host. If it takes that form only once the guest has gone, they're too high by as much.", "r²SCAN": -0.9, "PBEsol": -0.91, "RPBE": -0.77}, {"member": "(101) twin boundary", "note": "The host's moves on the faces count from a stored cell, which moves by up to 0.6 Å with no guest. In r²SCAN, on the faces, the cell without the guest is magnetic, which may be an artefact.", "r²SCAN": -0.79, "PBEsol": -0.85, "RPBE": -0.74}, {"member": "(131) twin boundary", "r²SCAN": -0.05, "PBEsol": 0.01, "RPBE": -0.04}, {"member": "(113) twin boundary", "note": "So its faces are metastable, and the value of a guest that disturbs them is unsure by up to about 0.5 eV. "}]}]}